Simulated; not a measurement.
{"formula": "YMgIrPd", "space_group": "F-43m", "property": "plasma frequency and Fermi velocity", "method": {"name": "r²SCAN", "program": "The DFT code and BoltzTraP2 26.3.1", "known_error": "In our tests on 28 metals, its plasma frequencies missed the measured ones by 13% in the median and were mostly too high, most of all in the magnets Fe and FeSn, at 1.7 and 2.6 times the measured."}, "notes": ["BoltzTraP2 interpolated the bands from 104 irreducible k-points. The sums over the Fermi surface are at 300 K, without spin–orbit coupling. The plasma frequency is Drude's, unscreened. All electrons are taken to have one mean free path λ, which isn't calculated. Correlations that make electrons heavier are left out."], "structure": {"cell": {"a": 6.617}, "sites": [["Y", "4a", 0, 0, 0], ["Mg", "4b", 0.5, 0.5, 0.5], ["Ir", "4c", 0.25, 0.25, 0.25], ["Pd", "4d", 0.75, 0.75, 0.75]], "relaxed_in": "r²SCAN", "starting_structure": "a calculated one from the Alexandria database"}, "values": {"plasma_frequency_eV": 3.5, "rms_fermi_velocity_1e5_m_per_s": 5.91, "resistivity_times_mean_free_path_1e-16_ohm_m2": 25.8}, "ground_state": {"method": "r²SCAN", "program": "dft", "energy_above_hull_meV_per_atom": 84, "magnetic_order": "none"}, "notes_on_the_results": {"notes": ["On their own k-mesh, these sums have 0.24 states per eV and atom at the Fermi level."]}, "run_times": {"this_property": ["r²SCAN single point with band energies, 3 runs (4 atoms, 9×9×9 k-mesh): from 9 s (bands at 45 k-points) to 26 s (bands at 320 k-points) on 4 vCPUs (Intel Xeon), summing to 46 s.", "BoltzTraP2, band interpolation and Boltzmann transport, 2 runs (4 atoms): 7 s (2 bands, 45 irreducible k-points) and 7 s (3 bands, 104 irreducible k-points) on 4 vCPUs (AMD EPYC).", "Together these used 4.0 vCPU-minutes."]}}